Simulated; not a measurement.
{"fragment": "cyclo[CCHCHCHCH]", "formula": "C5H4", "face": "CoAl(110)", "about": "Part of a network of reactions for the thermal atomic layer deposition of CoAl on itself. The slab was cut from the crystal at rev-vdW-DF2's lattice (a = 2.839 Å), and is 6.2 Å thick, with its lowest 50% of atoms held and Al and Co outermost. It's the face that NiAl and RhAl have lowest in rev-vdW-DF2, and its surface energy is 5% above that of CoAl's own lowest, (210), at the middle of the film's range of chemical potentials. In rev-vdW-DF2's tests of this slab with Cl, CO and an adatom, a finer k-mesh than the energies' moved an energy of adsorption by up to 0.02 eV (0.8%), a wider cell (where the site was the same) by 0.006 eV (0.3%), and more held layers by 0.04 eV (1.9%), where the percentages are of those energies' mean size. The clean slab has no moment in rev-vdW-DF2, but r²SCAN+rVV10 has a magnetic state that is 41 meV an atom lower, which isn't used.", "method": "Plane-wave PAW DFT. rev-vdW-DF2 made the structures and vibrations, from starts that learned potentials proposed, and r²SCAN+rVV10, optB88-vdW and RPBE are single points on those structures. optB88-vdW is close kin to rev-vdW-DF2, so their agreement shows little, and RPBE has no dispersion, so it binds large fragments too weakly. A star marks what is adsorbed. Each fragment is alone in its cell on a clean face, where a film that grows is crowded and rough. Energies are electronic, with no zero-point energy unless they say so. The slab is Al32Co32, with its lowest 32 atoms held, in a cell of 0.91 nm² by 22.5 Å, with a dipole correction. Its k-mesh is 2×2 shifted for structures and 3×3 shifted for energies, which are extrapolated from a Gaussian smearing of 0.2 eV. Each energy had a search for lower electronic states. rev-vdW-DF2's also tested for a magnet, and the other methods have spin only where it found one. Free molecules and solids were relaxed in rev-vdW-DF2 too, in cells and meshes of their own, and each method has one cutoff for them and the slab. Atoms count as bonded within 1.22 times the sum of their covalent radii plus 0.1 Å, and hollows of different stacking aren't told apart. Wavenumbers are with the slab held still, so by the reduced mass the stretch of a bond to one of its atoms is too low, by up to about half where that atom is much the lighter.", "search": "The learned potential PET-MAD relaxed 112 starts, which were made by docking it at random sites. It then tried 96 changes to the lowest. Another learned potential relaxed 144 more starts. DFT relaxed 4 of the proposed structures.", "known_errors": ["Against 9 binding energies of H, O and small molecules on Ru, Rh and Ir, derived from measurements, the mean absolute error was 0.33 eV (29% of the mean size) in rev-vdW-DF2, 0.49 (43%) in r²SCAN+rVV10, 0.33 (29%) in optB88-vdW and 0.29 (25%) in RPBE. In rev-vdW-DF2, all of them were too strong. RPBE's error is mostly that of NH₃ and two alkanes, which it binds too weakly or not at all. In rev-vdW-DF2, 7 differences between them of over 0.2 eV (0.61 on average) were 25% off, and 100% had the right sign. So rev-vdW-DF2 missed our pass mark (0.2 eV and 25%, with differences under 50% off and 85% right in sign). Trends between faces are barely tested. No measured case had a halogen, a precursor or a large ligand, or was on Mo or a compound.", "A random 75 early fragments were searched again, about three times as hard and from another seed. In rev-vdW-DF2 that found a state over 0.1 eV lower (3% of a mean formation energy) in 6 of them, by at most 0.8 eV. The larger ones among them had had about 50 to 65 starts on PET-MAD, where later ones have 112."], "formation_energy_eV": {"reaction": "5 CH4(g) → cyclo[CCHCHCHCH]* + 8 H2(g)", "rev-vdW-DF2": 5.58, "r²SCAN+rVV10": 6.3, "optB88-vdW": 5.6, "RPBE": 7.21, "range": "1.63 eV, 26% of their mean size (0.72 eV without RPBE)", "signs": "agree"}, "in_rev-vdW-DF2": {"bonded": "C to 1 Al and 2 Co; C to 1 Co (×2)", "bonds_to_the_slab_Å": {"C1–Al(s)": [1.98], "C1–Co(s)": [2.32, 2.32], "C2–Co(s)": [2.07], "C8–Co(s)": [2.07]}, "own_bonds_Å": {"C1–C2": 1.46, "C2–H3": 1.09, "C2–C4": 1.47, "C4–H5": 1.09, "C4–C6": 1.38, "C6–H7": 1.09, "C1–C8": 1.46, "C6–C8": 1.46, "C8–H9": 1.09}, "bader_charge_e": -1.17, "bader_charges_e": {"C1": -0.75, "C2": -0.17, "H3": 0.04, "C4": -0.13, "H5": 0.04, "C6": -0.13, "H7": 0.04, "C8": -0.17, "H9": 0.04}, "work_function_eV": {"clean": 5.0, "with_it": 4.63}, "d_band_centre_of_the_bonded_atoms_when_clean_eV": -0.72, "largest_move_of_a_slab_atom_Å": 0.24, "wavenumbers_cm-1": "87 130 144 210 271 321 564 578 698 720 755 801 801 874 974 990 1027 1075 1094 1233 1264 1318 1450 3047 3047 3096 3114", "poses_and_their_eV_above_it_on_the_structures_mesh": [["C to 1 Al and 2 Co; C to 1 Co (×2)", 0.0], ["C to 1 Al and 2 Co; C to 1 Al; C to 1 Co", 0.09], ["C to 1 Al and 1 Co; C to 1 Co; C to 1 Al", 0.09], ["C to 1 Al; C to 1 Co (×2); C to 1 Al and 1 Co (×2)", 0.27]], "structure_Å": "C1 0.00 0.00 1.53; C2 -0.03 -1.41 1.92; H3 -0.93 -1.90 2.29; C4 1.26 -1.72 2.54; H5 1.54 -2.69 2.96; C6 2.05 -0.59 2.54; H7 3.06 -0.52 2.96; C8 1.31 0.51 1.92; H9 1.46 1.53 2.28; Al(s) -1.19 0.83 0.18; Co(s) 1.45 0.71 -0.13; Co(s) -0.19 -1.61 -0.13"}, "run_times": ["a search for a fragment's poses with the learned potential PET-MAD (73 atoms): 525 s on 16 vCPUs (AMD EPYC).", "relaxations with a learned potential, and not DFT (73 atoms): 22 s on one shared H100.", "rev-vdW-DF2 relaxation of a slab, 5 runs (64 to 73 atoms): 17 to 126 s each on 16 vCPUs (AMD EPYC).", "rev-vdW-DF2 single point on a slab, with a search for lower electronic states, 4 runs (64 to 73 atoms): 11 to 382 s each on 16 vCPUs (AMD EPYC).", "r²SCAN+rVV10 single point on a slab, with a search for lower electronic states, 2 runs (64 to 73 atoms): 62 to 110 s each on 16 vCPUs (AMD EPYC).", "optB88-vdW single point on a slab, with a search for lower electronic states, 2 runs (64 to 73 atoms): 23 to 46 s each on 16 vCPUs (AMD EPYC).", "RPBE single point on a slab, with a search for lower electronic states, 2 runs (64 to 73 atoms): 15 to 32 s each on 16 vCPUs (AMD EPYC).", "rev-vdW-DF2 force constants of an adsorbate by finite differences in the DFT code, 2 runs (73 atoms): 321 to 327 s each on 16 vCPUs (AMD EPYC)."]}